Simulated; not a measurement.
{"formula": "Bi3FeO6", "space_group": "Cmc2_1", "property": "surface energy and band edges", "of": {"face": "(1 0 0)", "termination": "Bi, with O at 0.29 Å beneath it as cut"}, "method": {"name": "r²SCAN+U (U = 2.5 eV on Fe) on a slab, with HSE06 for the band edges that are marked so", "program": "dft", "known_error": "Magnets with a gap are untested, and on ten faces of other crystals ionisation energies were on average 0.8 eV too low in r²SCAN and 0.4 eV off in HSE06, and up to 1.7 and 1.1 too low. No slab in those tests had a U."}, "notes": ["The slab was started in the crystal's magnetic order, and no other was tried at the face.", "The moments are sizes, for each element's outermost atoms, however deep those lie. Each is within a sphere whose radius is about 0.4 of its atom's shortest bond, so a change in that bond at the face changes the value by that alone.", "With a U, the d or f electrons at a face may have several states, and no other was sought.", "The slab is bare and stoichiometric. A learned potential (PET-OMat) chose its cut and starting positions, from which r²SCAN+U relaxed it, with its middle held. A reconstruction may have been missed.", "The remaining notes are on the crystal's structure and ground state.", "In our tests on oxides, the gap in r²SCAN with a U missed measured ones by 0.5 eV on average, and was about as often too wide as too narrow.", "With spin–orbit coupling a gap in r²SCAN+U is usually too narrow, so it needn't be nearer the real one than the gap without.", "r²SCAN+U can choose the wrong magnetic order, or give one to a crystal that really has none."], "caution": "Some of these results are doubtful; see the notes after them.", "values": {"surface_energy_J_per_m2": null, "ionisation_energy_eV": 5.21, "electron_affinity_eV": 2.93, "ionisation_energy_hse06_eV": 5.65, "electron_affinity_hse06_eV": 2.58, "gap_at_face_eV": 2.28, "tensile_surface_stress_averaged_over_directions_N_per_m": 1.2, "outer_atoms_move_out_from_slab_middle_A": {"Bi": -0.19}, "moment_within_spheres_of_topmost_atoms_μB": {"Fe": 3.82}, "their_moment_within_spheres_in_the_crystal_μB": {"Fe": 3.71}}, "structure": {"cell": {"a": 9.514, "b": 11.79, "c": 5.501}, "sites": [["Bi", "4a", 0, 0.1028, 0], ["Bi", "8b", 0.193, 0.3836, -0.0131], ["Fe", "4a", 0, 0.3062, 0.5401], ["O", "4a", 0, 0.2743, 0.2079], ["O", "4a", 0, 0.442, 0.72], ["O", "8b", 0.1526, 0.0342, 0.2521], ["O", "8b", 0.163, 0.2468, 0.701]], "relaxed_in": "r²SCAN+U (U = 2.5 eV on Fe)", "starting_structure": "a calculated one from the Alexandria database", "slab": {"atoms": 100, "thickness_A": 23.8, "surface_cell": {"a": 5.5, "b": 11.79, "gamma": 90.0}}}, "ground_state": {"method": "r²SCAN+U", "program": "dft", "energy_above_hull_meV_per_atom": 70, "magnetic_order": "antiferromagnetic"}, "notes_on_the_results": {"notes": ["Relaxed in a learned potential, the crystal would itself distort in this face's cell. That may have lowered the surface energy by up to 0.05 J/m², so it isn't given as a value. The slab's free planes may have distorted too, so its other values are less sure.", "Relaxing forms new Fe–O bonds of 2.09 Å.", "It moves O atoms by up to 1.7 Å, so the values are of a face that has rearranged, and may no longer end as it was cut.", "The surface stress isn't converged with thickness: a thinner slab gives 0.7 N/m.", "The cut breaks 12.3 Bi–O (2.18 to 2.37 Å) bonds per nm², besides 6.2 Bi–O (2.73 Å) contacts, for the two new faces together.", "The values leave out spin–orbit coupling, which takes the crystal's gap from 2.28 to 2.13 eV, and can move both band edges."]}, "run_times": {"this_property": ["The learned potential PET-OMat, first guess at the structure, which DFT may not use (20 atoms): 10 s on 4 vCPUs (Intel Xeon).", "The learned potential PET-OMat, screening and relaxations of candidate slabs, 3 runs (at most 96 atoms): from 62 s (1 face) to 3.9 min (12 faces) on 16 vCPUs (Intel Xeon), summing to 6.2 min.", "r²SCAN+U relaxation in a fixed cell, 6 runs (spin-polarised, cell with vacuum): from 72 s (40 atoms, 9 k-points, 9 steps) to 8.9 min (100 atoms, 6 k-points, 11 steps) on 16 vCPUs (AMD EPYC), summing to 20 min.", "r²SCAN+U single point, 12 runs (spin-polarised): from 12 s (20 atoms, 48 k-points) to 2.8 min (100 atoms, 8 k-points, cell with vacuum) on 16 vCPUs (AMD EPYC), summing to 11 min.", "r²SCAN+U single point with band energies, 3 runs (spin-polarised, cell with vacuum): from 2.8 min (60 atoms, 12 k-points, bands at 18 k-points) to 6.8 min (100 atoms, 8 k-points, bands at 22 k-points) on 16 vCPUs (AMD EPYC), summing to 13 min.", "r²SCAN+U single point with band energies (20 atoms, 36 k-points, bands at 1 k-point, spin-polarised): 40 s on 4 vCPUs (AMD EPYC).", "HSE06 single point with band energies (20 atoms, 36 k-points, bands at 2 k-points, spin-polarised): 2.0 min on 16 vCPUs (AMD EPYC).", "HSE06 single point, 2 runs (40 atoms, 6 k-points, spin-polarised, cell with vacuum): 37 to 39 min each on 16 vCPUs (AMD EPYC).", "HSE06 single point (60 atoms, 6 k-points, spin-polarised, cell with vacuum): 65 min on 32 vCPUs (AMD EPYC).", "Together these used 69 vCPU-hours.", "These runs were for 3 cuts of its faces together."]}}